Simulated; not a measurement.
{"formula": "Y3Sc2Ga3O12", "space_group": "Ia-3d", "property": "phonon spectrum", "method": {"name": "harmonic phonons by finite displacements in r²SCAN", "program": "The DFT code for the forces and phonopy 4.13 for the interpolation, with our own scripts for the force constants and sums", "known_error": "In our tests of r²SCAN on insulators without moments, the highest optical frequency at Γ, without any longitudinal shift, was typically 1.3% from the measured one (91 crystals) and the entropy at 298 K 1.2% (62), with nine in ten within about 6 and 4%, but one soft polar mode was 30% too low."}, "notes": ["The force constants are from frozen waves at 2 distinct wavevectors, on a superlattice that is at least 12 Å across.", "The LO–TO splitting is from Born charges and ε∞ found by perturbation theory with r²SCAN.", "The sums over the modes are given whether or not the crystal survives to each temperature, and leave out anharmonicity and thermal expansion.", "An instability between the calculated wavevectors could be missed, as could a weak one to a uniform strain.", "The Debye temperature is that of a Debye spectrum with the same mean frequency, and can lie far from the usual one, which rests on the sound waves.", "The dispersion's lines are in the reciprocal axes of the conventional cell, and run from Γ up to the wave that doubles the primitive cell. A point with * is interpolated, which is least sure for the lowest branches, and can make a real mode imaginary. At ζ = 0 the longitudinal modes have their shift for that direction. Only the lowest and the highest modes are listed, and … stands for the rest.", "The remaining notes are on the crystal's structure and ground state.", "The gap in r²SCAN is typically 20 to 30% too narrow, by our tests."], "structure": {"cell": {"a": 12.482}, "sites": [["Y", "24c", 0.125, 0, 0.25], ["Sc", "16a", 0, 0, 0], ["Ga", "24d", 0.375, 0, 0.25], ["O", "96h", 0.0282, 0.0586, 0.6546]], "relaxed_in": "r²SCAN", "starting_structure": "a calculated one from the Materials Project"}, "values": {"has_imaginary_modes": false, "highest_frequency_cm-1": 739, "optical_frequencies_at_gamma_cm-1": [101, 101, 101, 107, 107, 107, 109, 109, 109, 130, 130, 130, 131, 131, 131, 132, 132, 132, 132, 132, 137, 138, 139, 139, 139, 143, 143, 143, 145, 145, 145, 148, 148, 148, 156, 156, 160, 160, 160, 163, 163, 163, 169, 169, 169, 173, 173, 173, 185, 185, 185, 187, 187, 196, 196, 196, 207, 207, 207, 220, 220, 220, 231, 231, 231, 232, 232, 232, 237, 239, 250, 250, 250, 260, 260, 260, 261, 261, 263, 270, 270, 270, 270, 270, 270, 270, 270, 273, 279, 279, 279, 279, 279, 282, 282, 282, 285, 285, 285, 290, 290, 290, 292, 292, 292, 314, 314, 314, 316, 316, 316, 317, 318, 322, 322, 325, 325, 325, 333, 333, 341, 341, 344, 344, 344, 351, 351, 351, 351, 351, 351, 352, 368, 368, 368, 369, 369, 370, 377, 381, 381, 381, 382, 382, 382, 395, 395, 395, 405, 405, 405, 410, 410, 410, 421, 421, 424, 424, 424, 426, 426, 426, 428, 450, 450, 472, 472, 472, 475, 475, 475, 479, 479, 479, 486, 486, 496, 496, 496, 506, 506, 513, 513, 513, 518, 518, 518, 523, 565, 565, 565, 571, 576, 576, 576, 581, 581, 581, 597, 597, 597, 599, 599, 599, 617, 617, 617, 625, 625, 637, 637, 637, 646, 646, 650, 650, 650, 671, 671, 671, 692, 692, 704, 706, 715, 715, 715, 715, 715, 716, 716, 716, 730, 738, 738, 738, 738], "frequencies_at_zone_boundary_cm-1": {"H": [87, 87, 87, 87, 87, 87, 94, 94, 94, 94, 97, 97, 131, 131, 131, 131, 131, 131, 132, 132, 132, 132, 137, 137, 144, 144, 144, 144, 148, 148, 148, 148, 148, 148, 162, 162, 162, 162, 162, 162, 166, 166, 166, 166, 166, 166, 169, 169, 169, 169, 176, 176, 185, 185, 185, 185, 185, 185, 200, 200, 200, 200, 200, 200, 203, 203, 235, 235, 240, 240, 240, 240, 240, 240, 262, 262, 262, 262, 266, 266, 266, 266, 266, 266, 270, 270, 270, 270, 270, 270, 280, 280, 280, 280, 280, 280, 294, 294, 294, 294, 294, 294, 294, 294, 299, 299, 299, 299, 302, 302, 302, 302, 302, 302, 336, 336, 336, 336, 337, 337, 337, 337, 337, 337, 343, 343, 344, 344, 344, 344, 344, 344, 362, 362, 362, 362, 362, 362, 369, 369, 369, 369, 369, 369, 385, 385, 390, 390, 390, 390, 390, 390, 394, 394, 394, 394, 426, 426, 426, 426, 426, 426, 458, 458, 458, 458, 458, 458, 469, 469, 469, 469, 469, 469, 472, 472, 472, 472, 499, 499, 499, 499, 499, 499, 514, 514, 529, 529, 529, 529, 529, 529, 565, 565, 565, 565, 585, 585, 585, 585, 596, 596, 596, 596, 596, 596, 612, 612, 612, 612, 612, 612, 633, 633, 658, 658, 658, 658, 658, 658, 701, 701, 701, 701, 701, 701, 710, 710, 710, 710, 710, 710, 710, 710, 733, 733, 733, 733, 733, 733]}, "dispersion_cm-1": {"(ζ, 0, 0)": {"ζ = 0": [0, 0, 0, 101, 101, 102, 107, 107, 107, 109, 109, 109, 130, 130, 130, 131, 131, 131, 132, 132, 132, 132, 132, 137, 138, 139, 139, 139, 143, 143, 145, 145, 145, "…", 715, 715, 715, 716, 716, 716, 720, 730, 738, 738, 738, 738], "ζ = 1/2*": [50, 50, 89, 98, 100, 100, 100, 102, 104, 104, 113, 114, 114, 123, 123, 123, 127, 127, 129, 129, 136, 136, 137, "…", 726, 730, 735, 735, 737, 737], "ζ = 1": [87, 87, 87, 87, 87, 87, 94, 94, 94, 94, 97, 97, 131, 131, 131, 131, 131, 131, 132, 132, 132, 132, 137, 137, 144, 144, 144, 144, 148, 148, 148, 148, 148, 148, 162, 162, 162, 162, 162, 162, 166, 166, 166, 166, 166, 166, 169, 169, 169, 169, 176, 176, 185, 185, 185, 185, 185, 185, 200, 200, 200, 200, 200, 200, 203, 203, "…", 658, 658, 658, 658, 658, 658, 701, 701, 701, 701, 701, 701, 710, 710, 710, 710, 710, 710, 711, 711, 733, 733, 733, 733, 733, 733]}, "(ζ, ζ, 0)": {"ζ = 0": [0, 0, 0, 101, 101, 102, 107, 107, 107, 109, 109, 109, 130, 130, 130, 131, 131, 131, 132, 132, 132, 132, 132, 137, 138, 139, 139, 139, 143, 143, 145, 145, 145, "…", 715, 715, 715, 716, 716, 716, 720, 730, 738, 738, 738, 738], "ζ = 1/4*": [36, 39, 67, 95, 101, 104, 105, 107, 109, 110, 113, 114, 118, 123, 124, "…", 730, 736, 737, 739, 739], "ζ = 1/2*": [69, 69, 76, 76, 106, 106, 109, 109, 114, 114, 116, 116, 120, 120, 126, 126, 126, 126, 129, 129, 129, 129, 135, 135, 139, 139, 141, 141, 146, 146, "…", 713, 713, 724, 724, 731, 731, 732, 732, 739, 739]}, "(ζ, ζ, ζ)": {"ζ = 0": [0, 0, 0, 101, 101, 102, 107, 107, 107, 109, 109, 109, 130, 130, 130, 131, 131, 131, 132, 132, 132, 132, 132, 137, 138, 139, 139, 139, 143, 143, 145, 145, 145, "…", 715, 715, 715, 716, 716, 716, 720, 730, 738, 738, 738, 738], "ζ = 1/2*": [85, 85, 85, 85, 93, 93, 93, 93, 119, 119, 119, 119, 125, 125, 125, 125, 128, 128, 128, 128, 138, 138, 138, 138, 142, 142, 142, 142, 148, 148, 148, 148, 152, 152, 152, 152, 154, 154, 154, 154, 159, 159, 159, 159, 162, 162, 162, 162, 173, 173, 173, 173, 176, 176, 176, 176, 185, 185, 185, 185, "…", 698, 698, 698, 698, 702, 702, 702, 702, 702, 702, 702, 702, 728, 728, 728, 728, 737, 737, 737, 737], "ζ = 1": [87, 87, 87, 87, 87, 87, 94, 94, 94, 94, 97, 97, 131, 131, 131, 131, 131, 131, 132, 132, 132, 132, 137, 137, 144, 144, 144, 144, 148, 148, 148, 148, 148, 148, 162, 162, 162, 162, 162, 162, 166, 166, 166, 166, 166, 166, 169, 169, 169, 169, 176, 176, 185, 185, 185, 185, 185, 185, 200, 200, 200, 200, 200, 200, 203, 203, "…", 658, 658, 658, 658, 658, 658, 701, 701, 701, 701, 701, 701, 710, 710, 710, 710, 710, 710, 711, 711, 733, 733, 733, 733, 733, 733]}}, "density_of_states": {"bin_width_cm-1": 40, "percent_of_modes": [0, 1, 4, 11, 8, 4, 10, 9, 8, 8, 4, 5, 6, 2, 6, 4, 2, 5, 3]}, "mean_frequency_cm-1": 362, "mean_frequency_by_element_cm-1": {"Y": 176, "Sc": 301, "Ga": 255, "O": 445}, "debye_temperature_of_the_mean_frequency_K": 694, "widest_gap_cm-1": 0, "zero_point_energy_meV_per_atom": 67.2, "vibrational_free_energy_meV_per_atom": {"50 K": 67, "100 K": 66, "200 K": 58, "298 K": 43, "600 K": -39, "1000 K": -204}, "vibrational_entropy_J_per_K_mol_atoms": {"50 K": 0.8, "100 K": 3.8, "200 K": 11.4, "298 K": 18.2, "600 K": 33.2, "1000 K": 45.3}, "isochoric_heat_capacity_J_per_K_mol_atoms": {"50 K": 2.1, "100 K": 7.2, "200 K": 15.0, "298 K": 19.0, "600 K": 23.1, "1000 K": 24.3}, "isochoric_specific_heat_at_298_K_J_per_g_K": 0.503, "mean_on_site_force_constant_N_per_m": {"Y": 196, "Sc": 278, "Ga": 373, "O": 213}, "rms_displacement_along_one_axis_at_298_K_Å": {"Y": 0.066, "Sc": 0.063, "Ga": 0.063, "O": 0.074}, "rms_displacement_along_one_axis_at_0_K_Å": {"Y": 0.036, "Sc": 0.039, "Ga": 0.036, "O": 0.054}}, "measured": ["Measured on Y3Sc2Ga3O12 (garnet, Ia-3d): heat capacity 404 J/(mol K) (single crystal, Nd,Cr-doped laser crystal).", "Measured on Y3Sc2Ga3O12 (garnet, Ia-3d): heat capacity 404 J/(mol K), or 20.2 J/(K·mol of atoms) (single crystal, Nd,Cr-doped laser crystal)."], "ground_state": {"method": "r²SCAN", "program": "dft", "energy_above_hull_meV_per_atom": 0, "magnetic_order": "none"}, "notes_on_the_results": {"notes": ["The optical frequencies at Γ are without the shift of the longitudinal modes, which takes none above the highest.", "The zone's boundary is listed only where a wave doubles the cell. The softest mode there has 41% of its kinetic energy on Y, 27% on Ga, 19% on O and 13% on Sc.", "The spectrum has no gap wider than 6 cm⁻¹."]}, "run_times": {"this_property": ["r²SCAN single point (80 atoms, 16 k-points): 55 s on 4 vCPUs (Intel Xeon).", "r²SCAN single point, 18 runs: from 28 s (80 atoms, 16 k-points) to 2.7 min (160 atoms, 2×2×2 k-mesh) on 16 vCPUs, summing to 23 min.", "r²SCAN DFPT permittivity and Born charges with their ground state (80 atoms, 3×3×3 k-mesh, further k-points of its own for the field's response): 56 s on 16 vCPUs (AMD EPYC).", "phonopy, phonon spectrum and thermal properties from given force constants (80 atoms): 21 s on 4 vCPUs (Intel Xeon).", "phonopy, phonon density of states from given force constants (80 atoms): 3 s on 4 vCPUs (Intel Xeon).", "phonopy, phonon dispersion from given force constants (80 atoms): 5 s on 4 vCPUs (Intel Xeon).", "Together these used 6.4 vCPU-hours."]}}